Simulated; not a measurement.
{"formula": "ZnSn", "space_group": "P6_3/mmc", "property": "Bader charges", "method": {"name": "r²SCAN, with Bader's analysis of the density", "program": "our DFT code", "known_error": "In our tests on over 100 crystals, our DFT code's and VASP's mean charges of an element differed by 0.01 e in the median, and by about 0.3 e at most, in perchlorates, where our DFT code's match a calculation with all the electrons."}, "notes": ["A Bader charge is not an oxidation state: in a salt it's usually smaller, and in an alloy it also counts how the atoms share the space.", "Our own script averages the atoms' charges, and gives any maximum of the density on a bond between two like atoms of a non-metal or metalloid to those atoms.", "Electrons between the atoms, as in an electride, count as an atom's unless the density has a maximum there.", "The values leave out spin–orbit coupling.", "The remaining notes are on the crystal's structure and ground state.", "r²SCAN puts grey tin, the reference for Sn, about 0.1 eV per atom too far below white tin, the metal (against the real difference in Mehl et al., arXiv:2010.07168). So a metal's formation energy can be about 0.1 eV too high for each Sn atom, as our fit to measured intermetallics also finds, with a wide scatter. That changes its energy above the hull only where elemental Sn is a competing phase."], "values": {"mean_charges_e": {"Zn": -0.04, "Sn": 0.04}, "mean_basin_volumes_Å3": {"Zn": 16.6, "Sn": 27.0}}, "structure": {"cell": {"a": 4.411, "c": 5.171}, "sites": [["Zn", "2a", 0, 0, 0], ["Sn", "2c", "1/3", "2/3", 0.25]], "relaxed_in": "r²SCAN", "starting_structure": "a calculated one from the Alexandria database"}, "ground_state": {"method": "r²SCAN", "program": "our DFT code", "energy_above_hull_meV_per_atom": 110, "magnetic_order": "none"}, "run_times": {"this_property": ["Our DFT code, r²SCAN single point with Bader charges (4 atoms, 2,925 k-points): 15 s on 4 vCPUs (AMD EPYC)."]}}